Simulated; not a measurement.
{"what": "The least recoil energy that knocks Al off a surface, as in sputtering and in the ion step of plasma atomic layer etching", "surface": "fluorinated α-Al₂O₃(0001), with 15.3 bridging F per nm²", "kick": "It's given to the Al atom, 25° from the outward normal, towards one azimuth that was drawn at random from those with no atom straight ahead.", "series": "Other records change the material, its ending, the modifier, its coverage, the kicked atoms or the angle.", "method": "Born–Oppenheimer molecular dynamics in plane-wave PAW DFT, with r²SCAN in VASP, a cutoff of 400 eV and no dipole correction. It has Γ alone, Gaussian smearing of 0.08 eV, whose free energy it follows, and the PAW files Al, F and O.", "search": "The kicked atoms are given one common velocity, and the rest start still, at 0 K. Velocity Verlet moves them on VASP's forces, with no thermostat and a time step that keeps each move under about 0.1 Å. As bonds stretch, the electrons are solved again from spin-polarised starts, and a lower state is taken. A trial near the threshold then goes back to about where that state became the lower. The energy that it still gains is added to the outward motion of the kicked atoms and their ligands. A trial ends once the leading atom has turned back, or has come clear, with whatever it carries, by 2.5 Å more than the covalent radii's sum and at least 4 Å, or by 0.8 Å less once it's over the whole slab and pulled by under 0.2 eV/Å. One that does neither in 1.6 ps or 700 steps, or that nears the slab's next image, counts as not leaving. One that is clear counts as leaving if it has energy to spare. That is its kinetic energy along the normal, less the binding that remains and the numerical drift of the total energy, of which a hot molecule, or one with atoms that weren't kicked, is charged only its rise's share. The binding comes from the slab and the fragment calculated apart, each neutral and as it stands. Kicks are tried until one that takes it off and one that doesn't lie within 6%. That assumes that a stronger kick never does less, which can fail where the atom runs into others or can take them with it. Where that seemed likely, a weaker kick was tried too.", "limits": "This is one site and one direction, and counts only the first flight. What leaves is taken to be neutral, and the electrons stay in their lowest state that was found. Their total spin is free to change, which a real flight may be too quick for, and would then cost more. There are no vibrations, which would spread the threshold, and no spin–orbit coupling, which would lower it for a heavy open-shell atom. It isn't the ion energy at which sputtering begins, since an ion passes on only part of its energy, and that has to be turned outwards.", "check_against_measurements": "Three thresholds in r²SCAN were checked against electron-beam damage. A threshold's largest part is the energy to free an atom, which was checked by 24 elements' cohesive energies, without zero-point or spin–orbit terms. In r²SCAN those are a mean of 0.36 eV (6%) off, and the differences between elements 0.51 eV (25%), of which 94% have the right sign. The three thresholds meet the marks that were set beforehand, and those differences miss theirs, of 20%. Neither check has a surface of this sort, so it's unchecked.", "slab": "Al₄₂F₄₂O₄₂, over 137 Å². The slab was cut from the bulk crystal, with 4 Al–O₃–Al layers, of which the lowest is held. Each outer Al and its three O were replaced by three F. Its back has the same ending, which is held too. Its lattice is r²SCAN+rVV10's, from our DFT code. Its free atoms were relaxed in r²SCAN in VASP, to a largest force of 0.02 eV/Å.", "threshold_in_r²SCAN": {"eV": 8.63, "between_eV": [8.399, 8.743], "found": "where the spare energy vanishes, by interpolation", "the_Al_leaves_just_above_it_as": "AlF₃"}, "the_kicked_atoms": {"about": "In r²SCAN, before the kick. Bonds are judged by distance, up to 1.25 times the covalent radii's sum, but none is counted between a compound's cations, and only one for an H on a non-metal. Bader's charges scatter by about 0.1 e between like atoms.", "kicked_mass_Da": 27.0, "depth_of_the_Al_under_the_highest_atom_Å": 0.84, "bonds_to_the_rest_Å": {"Al–O": [1.92, 1.92, 1.92], "Al–F": [1.76, 1.76, 1.76]}, "in_the_way": "Going straight, a kicked Al would pass 1.34 Å from F 109. They're 1.76 Å apart at rest, and their covalent radii sum to 1.78. That atom is carried off too.", "Bader_charges_e": {"the_kicked_Al": 2.52, "mean_of_the_atoms_that_hold_it": {"F": -0.86, "O": -1.66}}, "the_slab's_gap_on_these_k_points_eV": 7.76}, "frozen_removal_energy": {"about": "The energy to take the kicked atoms far away with every atom frozen, theirs and the slab's, as single points on the r²SCAN structure. The slab and the free atoms are each neutral, and each the lowest that a few starting spins led to. The other methods start from r²SCAN's electronic states, and only rVV10 has long-range dispersion. Nothing relaxes, so it's more than a desorption energy.", "eV": {"r²SCAN": 19.0, "r²SCAN+rVV10": 19.16, "PBEsol": 18.35, "RPBE": 16.65, "HSE06": 19.45}, "the_methods": "agree that it costs energy", "spread_eV": 2.8, "spread_%_of_r²SCAN's": 14.7, "moments_in_r²SCAN_μB": {"free Al": 1, "the slab that is left": 3.0}}, "trials_in_r²SCAN": [{"kick_eV": 6.601, "outcome": "the Al turned back", "after_fs": 100, "steps_calculated": 38, "highest_rise_Å": 1.3, "drift_of_the_total_energy_%_of_the_kick": 3.1}, {"kick_eV": 7.751, "outcome": "the Al turned back", "after_fs": 347, "steps_calculated": 123, "highest_rise_Å": 2.86, "drift_of_the_total_energy_%_of_the_kick": 7.9}, {"kick_eV": 8.399, "outcome": "AlF₃ comes clear, but would fall back", "after_fs": 404, "steps_calculated": 149, "highest_rise_Å": 4.38, "binding_that_remains_eV": 0.1, "drift_of_the_total_energy_%_of_the_kick": 10.1}, {"kick_eV": 8.743, "outcome": "AlF₃ leaves", "after_fs": 406, "steps_calculated": 155, "highest_rise_Å": 5.18, "binding_that_remains_eV": 0.03, "spare_eV": 0.09, "drift_of_the_total_energy_%_of_the_kick": 10.9}, {"kick_eV": 9.102, "outcome": "AlF₃ leaves", "after_fs": 362, "steps_calculated": 141, "highest_rise_Å": 5.18, "binding_that_remains_eV": -0.01, "spare_eV": 0.14, "drift_of_the_total_energy_%_of_the_kick": 9.9}, {"kick_eV": 12.55, "outcome": "AlF₃ leaves", "after_fs": 119, "steps_calculated": 63, "highest_rise_Å": 3.35, "kinetic_energy_along_the_normal_eV": 2.12, "binding_that_remains_eV": 0.01, "spare_eV": 1.99, "drift_of_the_total_energy_%_of_the_kick": 1.6}, {"kick_eV": 17.3, "outcome": "AlF₃ leaves", "after_fs": 110, "steps_calculated": 75, "highest_rise_Å": 3.59, "kinetic_energy_along_the_normal_eV": 3.06, "binding_that_remains_eV": 0.1, "spare_eV": 3.02, "gained_by_changes_of_spin_state_eV": 0.03, "drift_of_the_total_energy_%_of_the_kick": -0.6}, {"kick_eV": 21.43, "outcome": "AlF₃ leaves", "after_fs": 159, "steps_calculated": 98, "highest_rise_Å": 4.02, "kinetic_energy_along_the_normal_eV": 1.13, "binding_that_remains_eV": 0.18, "spare_eV": 1.02, "gained_by_changes_of_spin_state_eV": 0.03, "drift_of_the_total_energy_%_of_the_kick": -0.7}, {"kick_eV": 23.85, "outcome": "AlF₂ leaves", "after_fs": 120, "steps_calculated": 83, "highest_rise_Å": 5.81, "kinetic_energy_along_the_normal_eV": 2.15, "binding_that_remains_eV": 0.16, "spare_eV": 2.08, "gained_by_changes_of_spin_state_eV": 0.06}, {"kick_eV": 25.16, "outcome": "AlF leaves", "after_fs": 107, "steps_calculated": 81, "highest_rise_Å": 5.9, "kinetic_energy_along_the_normal_eV": 2.76, "binding_that_remains_eV": 0.64, "spare_eV": 2.23, "gained_by_changes_of_spin_state_eV": 0.07}, {"kick_eV": 26.54, "outcome": "Al, with F behind it, leaves", "after_fs": 97, "steps_calculated": 80, "highest_rise_Å": 6.81, "kinetic_energy_along_the_normal_eV": 2.95, "binding_that_remains_eV": 1.89, "spare_eV": 1.2, "gained_by_changes_of_spin_state_eV": 0.08}, {"kick_eV": 29.68, "outcome": "Al leaves", "after_fs": 61, "steps_calculated": 68, "highest_rise_Å": 5.72, "kinetic_energy_along_the_normal_eV": 7.91, "binding_that_remains_eV": 3.7, "spare_eV": 4.25, "gained_by_changes_of_spin_state_eV": 0.03, "drift_of_the_total_energy_%_of_the_kick": -0.1}], "the_slowest_flight_that_left": {"about": "In r²SCAN, after the kick of 8.743 eV. The rise, the kinetic energy and the pull are along the normal, for the centre of mass of the kicked atoms with any ligands that hung on them, less any that have broken away. Their moment is that within the PAW spheres, which hold only part of it.", "columns": ["fs", "rise_Å", "kinetic_energy_eV", "the_cell's_potential_energy_eV", "pull_back_eV_per_Å", "moment_μB"], "rows": [[8.62, 0.57, 4.4, 3.16, 6.88, 0.0], [19.86, 1.08, 1.88, 3.97, 3.83, 0.0], [37.02, 1.52, 0.4, 5.45, 2.35, 0.0], [91.98, 2.03, 0.76, 5.69, -0.98, 0.0], [117.29, 2.56, 0.98, 5.6, -0.03, 0.0], [167.64, 3.01, 0.46, 5.41, 2.17, 0.0], [214.66, 3.55, 0.6, 6.97, 9.01, 0.0], [282.95, 4.01, 0.63, 7.03, 0.17, 0.0], [325.79, 4.5, 0.89, 6.45, 5.15, 0.0], [400.4, 5.03, 0.53, 7.11, -6.16, 0.0]], "as_AlF₃_comes_clear": {"angle_from_the_normal_deg": 2, "kinetic_energy_of_its_sideways_motion_eV": 0.0, "kinetic_energy_of_its_rotation_and_vibration_eV": 2.11, "kinetic_energy_of_the_slab_eV": 1.13, "largest_move_of_an_atom_of_the_slab_Å": 0.46}}, "least_energy_of_a_particle_that_could_give_the_kick": {"about": "By the kinematics of one elastic head-on collision, from the r²SCAN threshold. They hold only for one direct hit from behind the atom, as by an electron that has crossed a thin foil, and aren't thresholds for a plasma's ions.", "an_ion_eV": {"He": 19.2, "Ne": 8.81, "Ar": 8.97, "Kr": 11.7, "Xe": 15.3}, "an_electron_keV": 96.9}, "tests_of_the_method": {"The frozen removal energy in r²SCAN on a shifted 2×2 mesh": {"eV": 19.01, "difference_eV": 0.0, "difference_%": 0.0}}, "structure": {"about": "In Å, with atoms counted from 0.", "cell": [[12.576, 0.0, 0.0], [-6.288, 10.891, 0.0], [0.0, 0.0, 20.3]], "symbols": ["F", "F", "F", "F", "F", "F", "F", "F", "F", "F", "F", "F", "F", "F", "F", "F", "F", "F", "F", "F", "F", "Al", "Al", "Al", "Al", "Al", "Al", "Al", "Al", "Al", "Al", "Al", "Al", "Al", "Al", "O", "O", "O", "O", "O", "O", "O", "O", "O", "O", "O", "O", "O", "O", "O", "O", "O", "O", "O", "O", "O", "Al", "Al", "Al", "Al", "Al", "Al", "Al", "Al", "Al", "Al", "Al", "Al", "Al", "Al", "O", "O", "O", "O", "O", "O", "O", "O", "O", "O", "O", "O", "O", "O", "O", "O", "O", "O", "O", "O", "O", "Al", "Al", "Al", "Al", "Al", "Al", "Al", "Al", "Al", "Al", "Al", "Al", "Al", "Al", "F", "F", "F", "F", "F", "F", "F", "F", "F", "F", "F", "F", "F", "F", "F", "F", "F", "F", "F", "F", "F"], "positions": [[10.91, 0.64, 2.0], [2.077, 10.684, 2.0], [-0.618, 2.905, 2.0], [9.472, 2.679, 2.0], [0.489, 5.791, 2.0], [-2.563, 5.307, 2.0], [4.082, 8.903, 2.0], [4.981, 4.235, 2.0], [-1.516, 7.573, 2.0], [-4.002, 7.347, 2.0], [5.521, 6.863, 2.0], [2.975, 6.017, 2.0], [6.568, 9.129, 2.0], [-0.409, 10.459, 2.0], [1.928, 3.751, 2.0], [-3.462, 9.975, 2.0], [7.466, 4.461, 2.0], [6.419, 2.195, 2.001], [1.03, 8.419, 2.001], [3.873, 1.349, 2.001], [1.388, 1.123, 2.001], [3.594, 10.373, 2.824], [4.492, 5.705, 2.824], [0.001, 7.261, 2.824], [-4.49, 8.817, 2.824], [8.984, 4.149, 2.824], [5.391, 1.038, 2.824], [0.899, 2.593, 2.824], [10.78, 2.075, 3.151], [-2.694, 6.742, 3.152], [5.39, 8.298, 3.151], [1.798, 5.186, 3.152], [0.899, 9.854, 3.152], [2.696, 0.519, 3.151], [6.289, 3.631, 3.152], [4.215, 7.147, 4.065], [2.286, 2.112, 4.066], [7.873, 3.188, 4.066], [6.975, 7.856, 4.065], [9.605, 0.924, 4.065], [4.28, 0.077, 4.066], [-0.212, 1.632, 4.065], [-4.767, 10.259, 4.066], [-1.11, 6.3, 4.065], [2.483, 9.412, 4.065], [0.622, 4.035, 4.066], [-0.276, 8.703, 4.065], [5.114, 2.48, 4.065], [10.371, 3.668, 4.065], [4.981, 9.891, 4.065], [5.879, 5.224, 4.065], [6.778, 0.556, 4.066], [-3.103, 8.335, 4.065], [1.388, 6.78, 4.065], [8.707, 5.591, 4.065], [3.382, 4.744, 4.066], [8.085, 1.556, 4.882], [-0.898, 4.668, 4.882], [2.695, 7.779, 4.882], [3.594, 3.112, 4.882], [-1.796, 9.335, 4.882], [0.001, 0.0, 4.882], [7.187, 6.224, 4.882], [8.983, 4.149, 5.424], [0.001, 7.261, 5.425], [5.39, 1.038, 5.424], [0.899, 2.594, 5.424], [4.492, 5.705, 5.424], [3.594, 10.372, 5.424], [-4.491, 8.817, 5.424], [0.214, 5.628, 6.242], [-2.285, 5.15, 6.242], [1.112, 0.961, 6.242], [6.565, 9.448, 6.242], [2.972, 6.336, 6.242], [9.197, 2.517, 6.242], [-1.52, 7.892, 6.242], [5.799, 6.706, 6.242], [11.189, 0.483, 6.242], [-0.684, 10.296, 6.242], [3.87, 1.669, 6.242], [-0.622, 3.225, 6.242], [3.807, 8.74, 6.242], [1.308, 8.262, 6.242], [6.697, 2.039, 6.242], [2.206, 3.594, 6.242], [8.361, 0.113, 6.242], [-3.184, 9.818, 6.242], [4.706, 4.073, 6.242], [7.463, 4.781, 6.242], [8.299, 7.184, 6.242], [10.78, 2.075, 7.163], [1.797, 5.187, 7.163], [-2.694, 6.742, 7.163], [2.696, 0.519, 7.163], [5.391, 8.298, 7.164], [0.899, 9.854, 7.164], [6.289, 3.631, 7.163], [3.594, 3.112, 7.476], [-0.897, 4.668, 7.476], [2.695, 7.78, 7.476], [-1.796, 9.335, 7.476], [8.085, 1.556, 7.476], [0.001, 0.0, 7.475], [7.187, 6.223, 7.476], [3.107, 4.581, 8.311], [-1.926, 3.512, 8.31], [0.618, 4.355, 8.311], [-2.825, 8.179, 8.31], [2.565, 1.956, 8.31], [1.667, 6.624, 8.311], [-1.384, 6.137, 8.31], [-4.772, 10.578, 8.311], [9.601, 1.243, 8.31], [4.211, 7.467, 8.311], [5.26, 9.735, 8.31], [-0.281, 9.022, 8.311], [7.057, 0.4, 8.311], [-2.283, 10.804, 8.311], [-0.486, 1.469, 8.311], [2.209, 9.248, 8.311], [6.7, 7.692, 8.311], [5.109, 2.799, 8.311], [7.598, 3.025, 8.311], [8.702, 5.911, 8.31], [6.158, 5.068, 8.311]], "held_atoms": [0, 1, 2, 3, 4, 5, 6, 7, 8, 9, 10, 11, 12, 13, 14, 15, 16, 17, 18, 19, 20, 21, 22, 23, 24, 25, 26, 27], "kicked_atoms": [98], "direction_of_the_kick": [0.094, -0.412, 0.906], "moves_of_over_0.2_Å_by_the_end_of_the_trial_at_8.743_eV": {"Al 59": [-0.03, 0.0, 0.2], "Al 92": [-0.03, -0.03, -0.27], "Al 94": [0.1, 0.06, -0.23], "Al 97": [-0.09, 0.03, -0.21], "Al 98": [0.2, -1.4, 5.18], "F 105": [0.92, -3.07, 2.74], "F 109": [-0.4, 0.03, 4.95], "F 110": [0.34, -0.29, 0.01], "F 112": [0.12, 0.33, 0.03], "F 122": [-0.04, -1.09, 5.42], "F 123": [-0.44, -0.13, 0.06]}}, "run_times": ["r²SCAN relaxation in VASP (126 atoms): 277 s on 32 vCPUs (AMD EPYC).", "single point in VASP (r²SCAN), 15 runs (122 to 126 atoms): 96 to 1,781 s each on 32 vCPUs (AMD EPYC, Intel Xeon).", "single points of a free atom or molecule in VASP, in several spin states (r²SCAN), 10 runs (1 to 4 atoms): 30 to 151 s each on 16 vCPUs (AMD EPYC, Intel Xeon).", "a leg of a r²SCAN trajectory in VASP, 33 runs (126 atoms): 937 to 5,719 s each on 32 vCPUs (AMD EPYC, Intel Xeon).", "single points in VASP (r²SCAN, r²SCAN+rVV10, PBEsol, RPBE), 2 runs (125 to 126 atoms): 263 to 269 s each on 32 vCPUs (AMD EPYC, Intel Xeon).", "single points of a free atom or molecule in VASP, in several spin states (r²SCAN, r²SCAN+rVV10, PBEsol, RPBE) (1 atoms): 40 s on 16 vCPUs (AMD EPYC).", "r²SCAN single point in VASP, with Bader's charges by critic2 (126 atoms): 146 s on 32 vCPUs (AMD EPYC).", "single points in VASP (r²SCAN, HSE06), 2 runs (125 to 126 atoms): 873 to 1,165 s each on 32 vCPUs (AMD EPYC).", "single points of a free atom or molecule in VASP, in several spin states (r²SCAN, HSE06) (1 atoms): 40 s on 16 vCPUs (AMD EPYC)."]}